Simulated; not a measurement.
{"about": "The threshold displacement energy is the least kinetic energy that one atom of a crystal has to be given for a defect to be left behind. It decides which ions and electrons damage the crystal in plasma etching, ion implantation and electron microscopy, and it depends strongly on the direction of the kick.", "case": "S, bonded to 3 W, in WS2 (2H structure), kicked in one direction (random direction 2, along [−0.18 −0.82 1 0.12], 50° from pointing at a bonded neighbour)", "series": ["Displacing S, bonded to 3 W, in WS2 (2H structure), as the kick's direction (indexed in hexagonal axes) changes", "Displacing an atom X, bonded to 3 A, in crystals AX2 of the 2H structure, with the kick's direction fixed (random direction 2, along [−0.18 −0.82 1 0.12], 50° from pointing at a bonded neighbour), as the crystal changes"], "method": "Born–Oppenheimer molecular dynamics in r²SCAN, in VASP (plane waves to 300 eV, the PAW files W_sv, S, the Γ point alone, no spin, and Gaussian smearing of 0.1 eV), in a cell of 150 atoms at the lattice constants of r²SCAN+rVV10. One atom of the relaxed crystal is given the kick, and our own velocity Verlet integrator moves the atoms on VASP's forces. Friction on the half of the atoms that lie farthest from the kick stands in for the rest of the crystal. A trajectory ends once every atom is back on a site of its own element, though not necessarily its first one, or once the damage has stopped changing. What is left is then relaxed, and counts as damage if an atom is still out of place and the cell lies over 0.5 eV above the perfect one. The kick is raised in strides of 20%, or more while no atom gets far, and the first stride that leaves damage is halved. Where an atom first went over 1.8 bonds and came back, at under two thirds of the threshold, the kicks 9.5% on either side are tried too. In this direction the damage was watched three times as long as in others, since that of one kick had healed, or seemed to change, after the usual time. This is the bulk crystal, in which the next layer stops an atom that would leave a monolayer.", "limits": "The nuclei are classical and start at rest, with no thermal or zero-point motion, which would blur the threshold. The electrons stay in their lowest state without spin, so excited states and doping play no part. The cell as a whole is neutral, though a vacancy and an interstitial in it can take opposite charges. Damage counts as lasting if it's still there at the end, however small the barrier to its healing, so much of it may not survive at room temperature. A stronger kick doesn't always leave more damage, and a narrow window of damage can be missed between the kicks that were tried, or below them.", "tests_of_the_method": "The cell's size, the friction and the rules for ending a trajectory were tested without DFT, on 180 thresholds in eight classical models of Si, diamond, SiC, GaN, CdTe, quartz and MgO, against longer runs in cells of about 4,000 atoms with no friction, and with the damage relaxed in both. Of the thresholds for any damage, 60% were the same and 86% within 20%, but 8% differed by over a factor of 1.5, and those for a vacancy and an interstitial did about as well. In the same models a search in steps of 9.5% found a lower window of damage in a tenth of the cases, a median 30% lower. The PAW files' errors at short range are from two free atoms' energy in r²SCAN, in VASP at 400 eV, less that with all electrons, in PySCF. Of 24 relaxed vacancy–interstitial pairs that were drawn at random (in Al2O3, AlN, GaAs, Ge, MgO, Si3N4, SiC, SiGe, SiO2), and run for 0.5 ps at about 250 K, 24 lasted. ", "lab_check": "In crystals of this sort these thresholds haven't been checked against measurements. In oxides, the same method's least thresholds for O came out 60% and 72% under two measured ones.", "crystal_in_r²SCAN": {"name": "WS2 (2H structure)", "axes_in_which_directions_are_indexed_Å": {"a": [3.173, 0.0, 0.0], "b": [-1.587, 2.748, 0.0], "c": [0.0, 0.0, 12.453]}, "volume_per_atom_Å³": 18.1, "masses_Da": {"W": 183.84, "S": 32.06}, "shortest_distance_between_the_supercell's_images_Å": 15.0, "the_struck_atom's_bonds_Å": {"W": [2.41, 2.41, 2.41]}, "note": "The cell, and so its axes and volume, are r²SCAN+rVV10's.", "the_struck_atom's_Bader_charge": -0.68, "mean_Bader_charges": {"W": 1.37, "S": -0.68}}, "direction": {"name": "random direction 2, along [−0.18 −0.82 1 0.12], 50° from pointing at a bonded neighbour", "unit_vector": [-0.158, -0.948, 0.276], "atoms_near_its_line": [{"element": "W", "ahead_Å": 1.05, "aside_Å": 2.17}, {"element": "W", "ahead_Å": 1.55, "aside_Å": 1.84}, {"element": "S", "ahead_Å": 2.36, "aside_Å": 2.13}, {"element": "S", "ahead_Å": 2.86, "aside_Å": 1.38}, {"element": "W", "ahead_Å": 3.91, "aside_Å": 0.78}]}, "threshold_displacement_energy_in_r²SCAN": {"for_any_lasting_damage": {"eV": 11.4, "between_eV": [10.9, 11.9]}, "for_a_vacancy_and_an_interstitial": {"eV": 11.4, "between_eV": [10.9, 11.9]}, "about": "Each is the middle of the two kicks that it lies between. The second needs an empty site: one that is left over when as many sites as possible are each given an atom of their own, within 0.8 of their shortest bond, or 0.65 for an atom of another element that has a nearer site. The second is usually sought up to three times the first, or 153 eV. The first also counts switched bonds and swapped atoms, if they cost over 0.5 eV. Either counts damage among any of the crystal's elements, and not only the struck one."}, "kicks_tried_in_r²SCAN": [{"kick_eV": 6.91, "outcome": "no damage: the crystal healed", "farthest_move_of_the_struck_atom_Å": 1.31, "most_kinetic_energy_of_another_atom_eV": 0.8, "fs": 831, "steps": 260, "drift_in_energy_as_percent_of_the_kick": 2.0}, {"kick_eV": 9.95, "outcome": "no damage: the crystal healed", "farthest_move_of_the_struck_atom_Å": 1.63, "most_kinetic_energy_of_another_atom_eV": 1.2, "fs": 539, "steps": 186, "drift_in_energy_as_percent_of_the_kick": -0.2}, {"kick_eV": 10.9, "outcome": "no damage: the crystal healed", "farthest_move_of_the_struck_atom_Å": 1.93, "most_kinetic_energy_of_another_atom_eV": 1.2, "fs": 334, "steps": 105, "drift_in_energy_as_percent_of_the_kick": -1.4}, {"kick_eV": 11.9, "outcome": "damage (empty sites: 1 S; atoms between sites or sharing one: 2 S)", "farthest_move_of_the_struck_atom_Å": 2.23, "most_kinetic_energy_of_another_atom_eV": 1.0, "stored_energy_eV": 6.18, "fs": 1486, "steps": 295, "drift_in_energy_as_percent_of_the_kick": -2.8}], "course_of_the_weakest_damaging_kick_in_r²SCAN": {"kick_eV": 11.9, "columns": ["fs", "the struck atom's distance from its site, Å", "its kinetic energy, eV", "the cell's potential energy, eV"], "rows": [[3.98, 0.33, 11.13, 0.77], [5.36, 0.44, 10.52, 1.38], [8.24, 0.67, 8.86, 3.02], [13.16, 0.99, 5.99, 5.73], [19.18, 1.3, 4.08, 7.21], [26.4, 1.57, 2.86, 7.84], [42.22, 1.94, 1.34, 8.87], [60.51, 2.14, 0.54, 10.15], [92.26, 2.16, 0.34, 9.45], [133.67, 1.61, 0.11, 9.43], [199.03, 2.16, 0.16, 10.03], [294.58, 1.77, 0.16, 9.33], [442.15, 1.64, 0.26, 9.01], [664.1, 1.87, 0.31, 8.05], [992.0, 1.94, 0.15, 7.87]], "highest_potential_energy": {"eV": 10.24, "as_percent_of_the_kick": 86, "fs": 65.8, "the_struck_atom's_distance_from_its_site_Å": 2.17}, "most_kinetic_energy_of_another_atom": {"element": "S", "eV": 1.05, "fs": 133.7}, "closest_approaches_Å": {"S–S": 1.79, "S–W": 1.97, "W–W": 2.79}, "error_of_the_PAW_files_for_two_free_atoms_that_close_as_percent_of_the_kick": {"S–S": -0.9, "S–W": 0.1}}, "what_it_leaves_in_r²SCAN": {"kick_eV": 11.9, "the_struck_atom_ends": "sharing a site of S with an atom of S, 2.0 Å from its start", "empty_sites": [{"element": "S", "from_the_struck_atom's_site_Å": 0.0}], "atoms_out_of_place": 2, "those_atoms": [{"atom": "the struck S (number 2)", "moved_Å": 2.0, "nearest_site": "S", "from_that_site_Å": 1.32, "from_the_nearest_empty_site_or_its_periodic_image_Å": 2.0, "shares_that_site_with_number": 110, "neighbours_Å": [["S", 2.01], ["W", 2.33], ["W", 2.53], ["S", 2.6], ["W", 3.16]]}, {"atom": "another S (number 110)", "moved_Å": 0.98, "nearest_site": "S", "from_that_site_Å": 0.98, "from_the_nearest_empty_site_or_its_periodic_image_Å": 3.79, "shares_that_site_with_number": 2, "neighbours_Å": [["S", 2.01], ["W", 2.47], ["W", 3.32]]}], "atoms_that_took_a_like_atom's_site": 0, "stored_energy_eV": 6.18, "stored_as_percent_of_the_kick": 52}, "energies_by_method": {"about": "Single points in VASP, without spin, on the r²SCAN structures from the kick of 11.9 eV, each less the perfect cell's energy in the same method. They show how far the methods agree on the energies behind the threshold, and aren't thresholds themselves.", "potential_energy_of_its_highest_frame": {"r²SCAN": {"eV": 10.24}, "PBEsol": {"eV": 9.47, "percent_over_r²SCAN": -7.5}, "RPBE": {"eV": 9.55, "percent_over_r²SCAN": -6.8}, "HSE06": {"eV": 10.7, "percent_over_r²SCAN": 4.5}, "with_other_settings": {"r²SCAN on four k-points": {"eV": 10.25, "percent_over_r²SCAN": 0.1}, "r²SCAN at 500 eV, with the PAW files W_sv_GW, S_h": {"eV": 10.3, "percent_over_r²SCAN": 0.5}}, "the_methods_agree_on_its_sign": true}, "energy_stored_in_the_relaxed_damage": {"r²SCAN": {"eV": 6.18}, "PBEsol": {"eV": 5.75, "percent_over_r²SCAN": -7.0}, "RPBE": {"eV": 5.9, "percent_over_r²SCAN": -4.6}, "HSE06": {"eV": 6.26, "percent_over_r²SCAN": 1.3}, "with_other_settings": {"r²SCAN on four k-points": {"eV": 6.18, "percent_over_r²SCAN": 0.0}, "r²SCAN at 500 eV, with the PAW files W_sv_GW, S_h": {"eV": 6.21, "percent_over_r²SCAN": 0.5}}, "the_methods_agree_on_its_sign": true}, "spin": "In r²SCAN, a start from parallel moments on the atoms around the damage finds no lower state with spin."}, "projectiles_from_r²SCAN's_threshold_for_any_damage": {"about": "The least energy with which each could hand a free atom of this element 11.4 eV, in one head-on collision. These aren't a real ion's thresholds: it loses energy on its way in and pushes on several atoms at once, but in a compound can hand on more by way of another element's atom.", "ions_eV": {"H": 96.4, "He": 28.9, "B": 15.1, "F": 12.2, "Ar": 11.5, "As": 13.6, "Xe": 18.1}, "electron_keV": 146.0}, "doubts": ["Some of these results are doubtful; see the notes after them."], "structures": {"about": "Lengths are in Å, positions are Cartesian, and atoms are counted from 0.", "primitive_cell": {"symbols": ["W", "W", "S", "S", "S", "S"], "cell": [[3.1731, 0.0, 0.0], [-1.5865, 2.748, 0.0], [0.0, 0.0, 12.4532]], "positions": [[0.0, 1.832, 3.1133], [1.5865, 0.916, 9.3399], [0.0, 1.832, 7.7764], [1.5865, 0.916, 4.6768], [1.5865, 0.916, 1.5498], [0.0, 1.832, 10.9034]]}, "struck_atom_of_the_primitive_cell": 2, "supercell_in_primitive_vectors": [[3, 2, -1], [2, 3, 1], [5, 0, 0]], "struck_atom_of_the_supercell": {"number": 2, "starts_at": [0.0, 1.832, 7.779]}, "supercell_after_the_kick_of_11.9_eV": {"symbols": ["W", "W", "S", "S", "S", "S", "W", "W", "S", "S", "S", "S", "W", "W", "S", "S", "S", "S", "W", "W", "S", "S", "S", "S", "W", "W", "S", "S", "S", "S", "W", "W", "S", "S", "S", "S", "W", "W", "S", "S", "S", "S", "W", "W", "S", "S", "S", "S", "W", "W", "S", "S", "S", "S", "W", "W", "S", "S", "S", "S", "W", "W", "S", "S", "S", "S", "W", "W", "S", "S", "S", "S", "W", "W", "S", "S", "S", "S", "W", "W", "S", "S", "S", "S", "W", "W", "S", "S", "S", "S", "W", "W", "S", "S", "S", "S", "W", "W", "S", "S", "S", "S", "W", "W", "S", "S", "S", "S", "W", "W", "S", "S", "S", "S", "W", "W", "S", "S", "S", "S", "W", "W", "S", "S", "S", "S", "W", "W", "S", "S", "S", "S", "W", "W", "S", "S", "S", "S", "W", "W", "S", "S", "S", "S", "W", "W", "S", "S", "S", "S"], "cell": [[6.3462, 5.4959, -12.4532], [1.5865, 8.2439, 12.4532], [15.8654, 0.0, 0.0]], "positions": [[0.01, 1.82, 3.09], [1.41, 1.07, 9.42], [0.62, -0.05, 7.55], [1.61, 0.9, 4.63], [1.6, 0.92, 1.52], [-0.09, 1.86, 11.06], [3.19, 1.83, 3.08], [4.71, 0.93, 9.34], [3.06, 1.86, 7.84], [4.77, 0.89, 4.63], [4.78, 0.93, 1.51], [3.13, 1.86, 10.94], [1.59, 4.57, 3.11], [3.11, 3.68, 9.38], [1.48, 4.52, 7.84], [3.18, 3.65, 4.66], [3.18, 3.67, 1.54], [1.52, 4.6, 10.95], [6.36, 1.83, 3.09], [7.88, 0.95, 9.36], [6.3, 1.86, 7.79], [7.94, 0.91, 4.66], [7.95, 0.92, 1.54], [6.28, 1.86, 10.91], [4.77, 4.58, 3.11], [6.3, 3.7, 9.35], [4.69, 4.6, 7.8], [6.35, 3.65, 4.67], [6.36, 3.67, 1.54], [4.72, 4.62, 10.91], [3.18, 7.32, 3.12], [4.71, 6.44, 9.34], [3.11, 7.34, 7.79], [4.77, 6.4, 4.68], [4.76, 6.41, 1.56], [3.12, 7.33, 10.91], [9.53, 1.83, 3.11], [11.05, 0.95, 9.39], [9.48, 1.86, 7.81], [11.12, 0.91, 4.68], [11.12, 0.91, 1.55], [9.45, 1.88, 10.93], [7.94, 4.58, 3.11], [9.47, 3.7, 9.36], [7.89, 4.61, 7.78], [9.53, 3.66, 4.67], [9.53, 3.66, 1.55], [7.88, 4.63, 10.9], [6.35, 7.32, 3.11], [7.89, 6.45, 9.33], [6.29, 7.37, 7.78], [7.94, 6.41, 4.67], [7.93, 6.4, 1.55], [6.31, 7.37, 10.89], [4.77, 10.07, 3.12], [6.3, 9.21, 9.33], [4.69, 10.12, 7.81], [6.36, 9.16, 4.67], [6.34, 9.15, 1.55], [4.71, 10.06, 10.93], [12.7, 1.83, 3.11], [14.21, 0.99, 9.48], [12.7, 1.87, 7.86], [14.3, 0.91, 4.67], [14.28, 0.91, 1.54], [12.61, 1.86, 10.99], [11.11, 4.57, 3.11], [12.65, 3.69, 9.4], [11.08, 4.59, 7.81], [12.7, 3.66, 4.68], [12.7, 3.66, 1.55], [11.04, 4.63, 10.92], [9.52, 7.32, 3.1], [11.06, 6.44, 9.34], [9.48, 7.36, 7.76], [11.11, 6.41, 4.66], [11.11, 6.39, 1.54], [9.47, 7.4, 10.88], [7.94, 10.07, 3.09], [9.48, 9.22, 9.29], [7.87, 10.2, 7.77], [9.54, 9.16, 4.64], [9.51, 9.14, 1.52], [7.9, 10.17, 10.85], [6.36, 12.82, 3.1], [7.76, 12.06, 9.32], [6.09, 12.91, 7.86], [7.96, 11.91, 4.64], [7.93, 11.9, 1.53], [6.24, 12.85, 10.97], [14.29, 4.57, 3.11], [15.79, 3.62, 9.45], [14.26, 4.52, 7.84], [15.87, 3.64, 4.67], [15.87, 3.66, 1.55], [14.24, 4.61, 10.97], [12.7, 7.32, 3.09], [14.24, 6.41, 9.36], [12.67, 7.32, 7.79], [14.28, 6.41, 4.67], [14.29, 6.4, 1.55], [12.65, 7.34, 10.91], [11.12, 10.05, 3.04], [12.67, 9.16, 9.35], [11.12, 10.03, 7.75], [12.7, 9.16, 4.63], [12.72, 9.13, 1.51], [11.05, 10.12, 10.86], [9.54, 12.81, 3.06], [11.13, 11.92, 9.26], [10.15, 12.58, 7.08], [11.16, 11.87, 4.55], [11.12, 11.9, 1.48], [9.48, 12.88, 10.77], [15.87, 7.32, 3.11], [17.4, 6.41, 9.36], [15.82, 7.33, 7.8], [17.45, 6.4, 4.68], [17.46, 6.41, 1.56], [15.82, 7.33, 10.92], [14.29, 10.07, 3.08], [15.82, 9.17, 9.36], [14.26, 10.09, 7.8], [15.86, 9.16, 4.66], [15.89, 9.14, 1.54], [14.24, 10.08, 10.93], [12.72, 12.82, 3.04], [14.26, 11.92, 9.37], [12.77, 12.86, 7.79], [14.28, 11.9, 4.63], [14.32, 11.9, 1.51], [12.63, 12.84, 10.89], [17.46, 10.07, 3.11], [18.99, 9.17, 9.36], [17.4, 10.1, 7.81], [19.04, 9.16, 4.68], [19.05, 9.15, 1.56], [17.4, 10.08, 10.93], [15.88, 12.82, 3.09], [17.39, 11.93, 9.39], [15.84, 12.85, 7.81], [17.45, 11.91, 4.67], [17.47, 11.9, 1.55], [15.81, 12.86, 10.94], [19.05, 12.82, 3.11], [20.5, 11.93, 9.42], [18.95, 12.86, 7.83], [20.64, 11.91, 4.67], [20.63, 11.9, 1.55], [18.94, 12.86, 10.97]]}}, "notes_on_the_results": {"doubts": ["At 11.9 eV an atom ends 0.83 bonds from its own site, close to where that site would count as empty or not, so the threshold for a vacancy may rest on our choice of that limit."]}, "run_times": ["r²SCAN+rVV10 relaxation of the crystal's own cell in VASP (6 atoms): 355 s on 16 vCPUs (AMD EPYC).", "r²SCAN relaxation in VASP (150 atoms): 372 s on 32 vCPUs (AMD EPYC).", "a leg of a r²SCAN trajectory in VASP, 7 runs (150 atoms): 1,109 to 7,282 s each on 32 vCPUs (AMD EPYC, Intel Xeon).", "r²SCAN relaxation after a trajectory, in VASP (150 atoms): 404 s on 32 vCPUs (AMD EPYC).", "single points in VASP (r²SCAN, PBEsol, RPBE), 3 runs (150 atoms): 220 to 253 s each on 32 vCPUs (AMD EPYC).", "single point in VASP (r²SCAN), 7 runs (150 atoms): 215 to 930 s each on 32 vCPUs (AMD EPYC, Intel Xeon).", "single points in VASP (r²SCAN, HSE06), 3 runs (150 atoms): 2,576 to 3,235 s each on 32 vCPUs (AMD EPYC, Intel Xeon).", "r²SCAN single point in VASP, with Bader's charges by critic2 (150 atoms): 208 s on 32 vCPUs (Intel Xeon)."]}